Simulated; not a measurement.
{"formula": "Tb3WO6(BO3)", "space_group": "P6_3", "property": "doping limits", "method": {"name": "r²SCAN supercells of the charged native defects, at one k-point, corrected for their size, and set against HSE06's band edges", "program": "VASP 6.6.1, with our DFT code for the band edges and the permittivity, and pydefect 0.10.1 for the correction", "known_error": "Where two crystals' limits differed by 0.75 eV or more, the one with the lower value had reached the higher measured carrier density in 26 of 26 p-type pairs, mostly against three oxides, and 36 of 47 n-type ones, and in wide gaps the limits can be too hopeful by 0.7 eV or more."}, "notes": ["A limit is the Fermi level at which the first of these native defects costs nothing, and says nothing of whether a dopant dissolves or is shallow.", "The remaining notes are on the crystal's structure and ground state.", "Tb is calculated as trivalent, with its 4f electrons held in the core, so their moment and levels are left out. Its PAW file is pslibrary's, regenerated with an added f projector that was set by agreement with VASP.", "Tb's filled 4f level can really lie above the anions' bands, and narrow the gap greatly.", "The gap in r²SCAN is usually too narrow, unless a real 4f level lies inside it.", "The ground state's values with spin–orbit coupling are our DFT code's without it, plus the changes that VASP finds in r²SCAN, since our DFT code can't add it with our PAW files that hold 4f electrons in the core."], "caution": "Some of these results are doubtful; see the notes after them.", "values": {"host_band_gap_eV": 4.86, "p_type_limit_above_valence_band_eV": null, "n_type_limit_below_conduction_band_eV": 0.11, "growth_for_these_limits": "the best for each doping", "are_only_lower_bounds": true}, "structure": {"cell": {"a": 8.478, "c": 5.363}, "sites": [["Tb", "6c", 0.0833, 0.358, 0], ["W", "2b", "1/3", "2/3", 0.458], ["B", "2a", 0, 0, 0.3368], ["O", "6c", 0.0523, 0.181, 0.3462], ["O", "6c", 0.1337, 0.619, 0.2245], ["O", "6c", 0.1977, 0.7315, 0.6653]], "relaxed_in": "r²SCAN", "starting_structure": "a calculated one from the Materials Project"}, "ground_state": {"method": "r²SCAN", "program": "our DFT code", "energy_above_hull_meV_per_atom": 3, "magnetic_order_without_4f_moments": "none"}, "notes_on_the_results": {"notes": ["The limits are from vacancies of Tb, W, B and O; the vacancies of whole WO₆ and BO₃ ions; interstitial Tb, W, B and O; the antisites O on Tb, O on B, O on W, Tb on O, B on O, W on O, W on Tb, W on B, Tb on W and B on W. Net charges are in brackets, with any spin. With its electrons paired, each is taken at its usual charges, or, if it has none, at growing charges of both signs, up to one that is too great for it, and beyond 4 only as far as its ions' full charges lead. Unpaired electrons are tried where one of those states has a level for them. A listed state needn't be the defect's stable one anywhere in the gap, and at a high charge may include carriers that the host traps beside it. No molecular ion was calculated as an interstitial. The supercell has 84 atoms, and its images lie 10.0 Å apart. There, at one mean-value k-point, away from Γ, VASP relaxed 158 defect structures with PBEsol, and then, with r²SCAN, each defect's best at each charge that it held. A relaxation stops, often at its first step in the second functional, once it is predicted to gain under 4 meV more in the first or 8 meV in the second, and that gain is counted. One that runs out of steps may have up to 50 meV left. The size correction (after Kumagai and Oba) uses a static permittivity of 14.2 to 15.8 by axis.", "Aligned by the mean electrostatic potential, HSE06's valence-band top lies 0.74 eV below r²SCAN's, and its conduction-band bottom 0.40 eV above r²SCAN's, whose gap is 3.72 eV with the supercell's settings. These values leave out spin–orbit coupling, which narrows the ground state's gap by 0.06 eV. The 4f electrons of Tb are held in the core, so any band edge, level or trapping that they would bring is left out. HSE06 can make a gap this wide too narrow, and both limits too hopeful. In our tests the limits were up to 0.7 eV too hopeful in main-group oxides and nitrides, and the gaps fell shortest in salts, while those of titanates and a tantalate were about right. The chemical potentials are bounded by the crystal's competing phases, calculated in our DFT code with r²SCAN at 0 K, and by O₂ at 1000 K and 1 bar, with free energies from CODATA and the NIST-JANAF tables. Any lower form of its own formula is ignored. These energies put the crystal 3 meV per atom above its competing phases of other formulas, which is within the functional's error, so it is taken as level with them, which narrows the chemical potentials' range or fixes them.", "p-type limit: not settled, since the atoms didn't settle around one form of B on O (5+), which might pin first. The structures that did settle put it at 1.58 eV or more, counted from the valence-band top into the gap. With the Fermi level at that value, the O vacancy (2+) and the BO₃ vacancy (3+) cost nothing. This is with chemical potentials, counted from the elements at 0 K, of −8.34 eV for Tb, −6.72 eV for W, −5.31 eV for B and −1.10 eV for O, in equilibrium with O₂ gas at 1000 K and 1 bar, solid TbBO₃ (structure by analogy) and solid Tb₂WO₆ from the Materials Project.", "In that growth, with the Fermi level at the valence-band top, the formation energies, in the order in which the donors would pin it, are −3.17 eV for the O vacancy (2+), −4.75 eV for the BO₃ vacancy (3+), −4.92 eV for the BO₃ vacancy (4+, spin 1/2), −3.64 eV for interstitial B (3+), −3.39 eV for W on Tb (3+), −5.52 eV for B on O (5+), −5.14 eV for interstitial W (6+), −4.91 eV for the WO₆ vacancy (6+), −3.47 eV for interstitial W (5+, spin 1/2), −5.39 eV for W on O (8+), −2.61 eV for B on O (4+, spin 1/2), −4.39 eV for W on O (7+, spin 1/2), −1.78 eV for W on B (3+), −2.64 eV for Tb on O (5+), −3.13 eV for W on O (6+), −0.85 eV for W on Tb (2+, spin 1/2), −1.08 eV for interstitial Tb (3+), −1.30 eV for W on O (5+, spin 1/2), 0.09 eV for B on O (3+), 0.23 eV for Tb on O (4+, spin 1/2), 0.35 eV for the O vacancy (+, spin 1/2), 1.94 eV for W on O (4+), 1.26 eV for W on B (2+, spin 1/2), 3.27 eV for Tb on O (3+), 4.70 eV for W on O (3+, spin 1/2), 3.58 eV for B on O (2+, spin 1/2), 5.14 eV for O on Tb (2+, spin 1/2), 3.14 eV for O on B (+), 6.73 eV for Tb on O (2+, spin 1/2), 8.29 eV for W on O (2+), 5.94 eV for O on Tb (+, spin 1), 7.62 eV for B on O (+) and 10.81 eV for Tb on O (+). For interstitial B (2+) there is only a rough estimate from PBEsol, by which it would pin the Fermi level later. Around the O vacancy (2+), its nearest W (at first 1.87 Å away) moves about 0.3 Å outwards, and its nearest Tb (at first 2.26 Å away) moves about 0.1 Å outwards.", "n-type limit: 0.11 eV, counted from the conduction-band bottom into the gap. With the Fermi level there, Tb on W (3−) and B on W (3−) cost nothing. By HSE06's edges that is too near the edge to tell whether n-type doping is hindered. This is with chemical potentials, counted from the elements at 0 K, of −4.54 eV for Tb, 0.00 eV for W, −1.95 eV for B and −3.49 eV for O, in equilibrium with elemental W, solid TbBO₃ (structure by analogy) and solid Tb₂WO₆ from the Materials Project. The limit depends on how stable solid TbBO₃ really is, for which only a predicted structure was used.", "In that growth, with the Fermi level at the conduction-band bottom, the formation energies, in the order in which the acceptors would pin it, are −0.33 eV for Tb on W (3−), −0.33 eV for B on W (3−), 0.04 eV for the B vacancy (3−), 0.61 eV for the Tb vacancy (3−), 2.08 eV for the W vacancy (6−), 0.83 eV for interstitial O (2−), 3.05 eV for O on Tb (5−), 3.76 eV for the W vacancy (5−, spin 1/2), 6.34 eV for O on W (6−), 2.11 eV for B on W (2−, spin 1/2), 2.23 eV for the B vacancy (2−, spin 1/2), 2.75 eV for Tb on W (2−, spin 1/2), 4.30 eV for O on B (3−), 7.69 eV for O on W (5−, spin 1/2), 3.58 eV for the Tb vacancy (2−, spin 1/2), 5.65 eV for B on O (3−), 5.73 eV for O on Tb (3−), 8.57 eV for O on W (4−), 5.75 eV for B on O (2−, spin 1/2), 2.92 eV for interstitial O (−, spin 1/2), 6.48 eV for O on B (2−, spin 1/2), 10.50 eV for O on W (3−, spin 1/2), 7.31 eV for W on O (2−), 7.59 eV for O on Tb (2−, spin 1/2), 5.07 eV for B on O (−), 12.65 eV for O on W (2−), 7.72 eV for W on O (−, spin 1/2), 8.41 eV for O on B (−), 10.01 eV for O on Tb (−) and 15.39 eV for O on W (−, spin 1/2). Where a defect costs more at a greater charge, by these energies it never takes that charge with the Fermi level in the gap. For O on Tb (4−), O on B (5−) and O on W (8−) there is only a rough estimate from PBEsol, by which each would pin the Fermi level later. Tb on W (3−) has 6 O at 2.18 to 2.25 Å, where W had 6 O at 1.87 to 1.98 Å.", "O on Tb (3+), O on B (3+), O on B (2+), O on W (2+) and O on W (+) are left out, since each doesn't hold that charge here, and takes electrons from the valence band or from distant atoms. Interstitial Tb (2+), Tb on O (−), W on O (4−) and W on O (3−) are left out, since each doesn't hold that charge here, and gives electrons to the conduction band or to distant atoms. Whether a defect holds a charge was tested only in PBEsol or r²SCAN, so a state that is left out might be held with the Fermi level between r²SCAN's band edge and HSE06's. The n-type limit lies beyond r²SCAN's own band edge, so such a state could pin the Fermi level sooner.", "A self-trapped electron in the perfect crystal, which isn't counted here, costs nothing with the Fermi level 0.55 eV below the conduction-band bottom, so by this method it pins the Fermi level there first."]}, "run_times": {"this_property": ["Our DFT code, r²SCAN single point (28 atoms, 45 k-points): 21 s on 4 vCPUs (AMD EPYC).", "Our DFT code, HSE06 single point with band energies (28 atoms, 36 k-points, bands at 2 k-points): 3.3 min on 16 vCPUs (Intel Xeon).", "Our DFT code, r²SCAN single point with band energies (28 atoms, 96 k-points, bands at 4 k-points): 22 s on 4 vCPUs (Intel Xeon).", "Our DFT code, r²SCAN DFPT Γ-point phonons, permittivity and Born charges with their ground state (28 atoms, 45 k-points): 39 min on 4 vCPUs (AMD EPYC 9R45).", "pydefect, finite-size charge corrections, 222 runs: 2 to 4 s each on 4 vCPUs, summing to 10 min.", "Its runs, timed or not, include those on the perfect crystal, and any on an element, but not those behind its hull of competing phases."]}}